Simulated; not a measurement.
{"formula": "MgGaTiO4", "space_group": "P4_122", "property": "refractive index and optical absorption", "method": {"name": "r²SCAN+U by independent particles, moved to HSE06's gap, without excitons, local fields, phonons or spin–orbit coupling", "program": "dft", "known_error": "We have no test on magnets, and in our tests on 54 other crystals with direct gaps over 1.2 eV, it missed the refractive index measured below the gap by 3% on average."}, "notes": ["In a magnet one shift for all transitions is crude, and those within an ion's own shell, which colour many such crystals, are missing.", "The onsets share the error of HSE06's gap. In our tests on seven magnetic oxides of Ti or V, HSE06's gap was 0.9 to 2.2 eV wider than the measured one.", "The remaining notes are on the crystal's structure and ground state.", "r²SCAN+U can choose the wrong magnetic order, or give one to a crystal that really has none.", "A U can give moments to a compound with one d electron that really has none, as it does the metal SrVO₃, and VO₂, whose ions really pair."], "caution": "Some of these results are doubtful; see the notes after them.", "structure": {"cell": {"a": 5.931, "c": 8.414}, "sites": [["Mg", "4a", 0, 0.2449, 0], ["Ga", "4c", 0.2478, 0.2478, 0.375], ["Ti", "4b", 0.5, 0.2456, 0], ["O", "8d", 0.0091, 0.2544, 0.7528], ["O", "8d", 0.2543, 0.4941, 0.9954]], "relaxed_in": "r²SCAN+U (U = 1.4 eV on Ti)", "starting_structure": "a calculated one from the Open Quantum Materials Database"}, "values": {"refractive_index_at_long_wavelengths": 1.95, "electronic_permittivity": 3.79, "refractive_index_at_589_nm": 2.0, "birefringence_at_long_wavelengths": 0.004, "birefringence_at_589_nm": 0.0, "abbe_number": null, "onset_of_direct_absorption_at_1_per_μm_eV": 2.71, "onset_above_band_gap_eV": 0.21, "onset_of_direct_absorption_at_10_per_μm_eV": 4.06, "direct_absorption_at_589_nm_per_μm": 0, "efficiency_of_an_ideal_solar_cell_0.5_μm_thick_by_direct_absorption_percent": 7.5}, "ground_state": {"method": "r²SCAN+U", "program": "dft", "energy_above_hull_meV_per_atom": 30, "magnetic_order": "antiferromagnetic"}, "notes_on_the_results": {"notes": ["Every transition is moved up by 0.92 eV, which makes the least direct gap 2.54 eV, as in HSE06. The band gap in HSE06 is 2.50 eV, and without phonons nothing is absorbed between the two.", "The transition across r²SCAN+U's least direct gap, at Γ, is forbidden or nearly so: its Kane energy 2|p|²/m is under 0.01 eV. No transition at that point up to 3.0 eV higher has a mean Kane energy of 1 eV.", "Some polarisation reaches 1 per μm at 2.62 eV, and at 2.83 eV all of them do, a spread of 0.21 eV. By axis, it is first reached at 2.83 eV across c and 2.62 eV along c. In between, the strongest absorption falls back to 1.8 per μm, at 2.78 eV.", "Up to 10 eV, the mean ε₂, smoothed by 0.1 eV, has peaks of 0.36 at 3.0 eV, 1.1 at 4.1 eV and 4.9 at 8.9 eV.", "The index rises by 0.0692 from 656 to 486 nm, for an Abbe number of 14.5, which doesn't count, since the crystal absorbs at or near those wavelengths.", "Sunlight (AM1.5G) offers 6.2 mA/cm² above the band gap of 2.50 eV, of which a film 500 nm thick on a mirror, with no reflection at its front, absorbs 3.7. With only the radiative loss of a perfect absorber with that gap, a film's efficiency would be 7.5%."]}, "run_times": {"this_property": ["HSE06 single point with band energies (28 atoms, 32 k-points, bands at 2 k-points, spin-polarised): 1.9 min on 16 vCPUs (AMD EPYC).", "r²SCAN+U single point with independent-particle optics (28 atoms, 150 k-points, 75-point k-mesh for the optics, 209 bands, k·p interpolation between the k-points, spin-polarised): 76 s on 16 vCPUs (AMD EPYC).", "r²SCAN+U single point with independent-particle optics (28 atoms, 150 k-points, 1 k-point for the optics, 58 empty bands, spin-polarised): 87 s on 16 vCPUs (AMD EPYC).", "Together these used 74 vCPU-minutes."]}}